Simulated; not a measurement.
{"formula": "Cu2ZnGeTe2S2", "space_group": "C2", "property": "piezoelectric response", "method": {"name": "r²SCAN, from the Berry phases and stresses of strained cells, the Born charges and the vibrations at Γ, at 0 K", "program": "dft", "known_error": "In our tests of r²SCAN on three crystals like wurtzite, d₃₃ was 2 to 20% from the measured one, and a soft crystal's coefficients, or those whose electrons' and atoms' parts largely cancel, can be much further off."}, "notes": ["The coefficients are the independent ones of one domain, in Voigt's notation, with x along a and y in the plane of a and b. e is for a held strain, and d for a free crystal.", "The values leave out spin–orbit coupling.", "The remaining notes are on the crystal's structure and ground state.", "r²SCAN puts Cu's and Ag's filled d levels too high, so such a compound's gap is typically 0.6 to 1.1 eV too narrow, and can close."], "caution": "Some of these results are doubtful; see the notes after them.", "values": {"largest_longitudinal_e_C_per_m2": 0.13, "largest_longitudinal_d_pC_per_N": 1.6, "largest_shear_d_pC_per_N": 3.6, "size_of_hydrostatic_d_pC_per_N": 0.5, "largest_longitudinal_g_mV_m_per_N": 12.9, "largest_thickness_coupling_k2_percent": 0.1, "largest_shear_thickness_coupling_k2_percent": 0.2, "largest_clamped_film_e31f_C_per_m2": 0.13, "largest_harvesting_figure_GPa": 0.1, "e_C_per_m2": {"e14": -0.07, "e16": 0.06, "e21": 0.08, "e22": 0.02, "e23": -0.01, "e25": -0.1, "e34": -0.02, "e36": -0.05}, "d_pC_per_N": {"d14": -1.9, "d16": 1.5, "d21": 0.2, "d22": 0.1, "d23": 0.1, "d25": -3.6, "d34": -0.4, "d36": -1.1}, "elastic_constants_GPa": {"C11": 107, "C12": 54.3, "C13": 40.0, "C22": 91.5, "C23": 52.6, "C33": 105, "C44": 40.7, "C55": 28.3, "C66": 44.3, "C15": -11.2, "C25": 2.3, "C35": 10.9, "C46": 1.9}}, "structure": {"cell": {"a": 12.555, "b": 5.648, "c": 5.645, "beta": 115.85}, "sites": [["Cu", "4c", 0.2497, 0, 0.3055], ["Zn", "2a", 0, 0.5293, 0], ["Ge", "2b", 0, 0.964, 0.5], ["Te", "4c", 0.1364, 0.2413, 0.8805], ["S", "4c", 0.1242, 0.7493, 0.378]], "relaxed_in": "r²SCAN", "starting_structure": "a calculated one from the Open Quantum Materials Database"}, "ground_state": {"method": "r²SCAN", "program": "dft", "energy_above_hull_meV_per_atom": 58, "magnetic_order": "none"}, "notes_on_the_results": {"notes": ["The longitudinal e is largest in size along (x, y, z) = (−0.69, 0.60, 0.41), at +0.13 C/m². Of that, +0.71 comes from the electrons with the atoms held, and −0.58 from the atoms' shifts.", "A plate's most nearly longitudinal thickness vibration has a coupling k² of up to 0.1%, with the plate's normal along (x, y, z) = (−0.66, 0.60, 0.45). Along it, the static permittivity with the cell held is 14.4, and the stiffness against stretching is 119 GPa. A shear thickness vibration's k² is up to 0.2%, with the normal along (x, y, z) = (0.66, 0.74, 0.13). Its motion is along (x, y, z) = (−0.31, 0.15, 0.94), with an e of 0.10 C/m² in size and a stiffness at zero field of 39.3 GPa. The static permittivity along that normal is 14.8.", "In a film that its substrate holds in the plane, the transverse coefficient e₃₁,f, which is the charge on its faces for a stretch in the plane, is up to 0.13 C/m² in size, with the film's normal along b. With that normal, e₃₁,f is +0.13 C/m² for a stretch along (x, y, z) = (0.83, 0.00, −0.56), against −0.09 for one across that. Of the +0.13, +0.56 comes from the electrons with the atoms held, and −0.43 from the atoms' shifts, to which the vibration at 159 cm⁻¹ (53% Te, 29% Zn and 16% Cu, by kinetic energy) gives −0.23. The harvesting figure e₃₁,f²/ε is up to 0.1 GPa, with the normal along b, where the film's relative permittivity is 14.6.", "In size, the largest longitudinal d is 1.6 pC/N, along (x, y, z) = (−0.65, 0.59, 0.48). The largest voltage coefficient g of a plate with electrodes on its faces, which is d over the free crystal's permittivity, both along its normal, is 12.9 mV m/N, along (x, y, z) = (−0.64, 0.58, 0.50). The largest shear coefficient of any cut is 3.6 pC/N in size, with the field along b, and the shear in the plane normal to the field. The hydrostatic coefficient, which is the polarisation that an equal pressure on all sides gives, is 0.5 pC/N in size. For a field along the polar axis, in whichever sense gives the larger result, the least of the three principal strain coefficients is −1.6 pC/N.", "The electrons' and the atoms' parts largely cancel, so e and the figures that follow from it are rough."]}, "run_times": {"this_property": ["r²SCAN DFPT Γ-point phonons, permittivity and Born charges with their ground state (8 atoms, 216 k-points, further k-points of its own for the field's response): 2.4 min on 16 vCPUs (AMD EPYC).", "r²SCAN single point with Berry-phase polarisation, 9 runs (8 atoms, 8×8×8 k-mesh): 36 s to 2.5 min each on 16 vCPUs, summing to 10 min.", "Together these used 3.3 vCPU-hours."]}}